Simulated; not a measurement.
{"formula": "Y2HfNbN4", "space_group": "P2/m", "property": "electric field gradients and quadrupole couplings", "method": {"name": "r²SCAN", "program": "dft", "known_error": "In our tests on 74 crystals, 83 quadrupole couplings of various elements lay typically 10% from the measured ones, and within 25% four times in five, though small ones can be far off."}, "notes": ["The gradients are for atoms at rest. Vzz is the tensor's principal value of largest size. A coupling is the size of eQVzz/h, for the isotope's tabulated quadrupole moment Q (Stone, IAEA, INDC(NDS)-0833, 2021). A site's number counts its element's sites in the structure's order.", "Spin–orbit coupling is left out, which can move the gradients at and beside Hf. In our tests it moved some heavy elements' by next to nothing, and Bi's in Bi₂Se₃ by over half."], "caution": "Some of these results are doubtful; see the notes after them.", "values": {"sites": {"Y1": {"Vzz_1e21_V_per_m2": -3.21, "asymmetry": 0.09}, "Y2": {"Vzz_1e21_V_per_m2": -3.16, "asymmetry": 0.22}, "Hf": {"Vzz_1e21_V_per_m2": -2.52, "asymmetry": 0.48, "isotope": "177Hf", "quadrupole_coupling_size_MHz": 206, "highest_NQR_line_MHz": 43.0}, "Nb": {"Vzz_1e21_V_per_m2": -1.75, "asymmetry": 0.88, "Vzz_axis": "at 55° to its shortest bond (to N)", "isotope": "93Nb", "quadrupole_coupling_size_MHz": 13.6, "highest_NQR_line_MHz": 2.11}, "N1": {"Vzz_1e21_V_per_m2": 0.57, "asymmetry": 0.99, "isotope": "14N", "quadrupole_coupling_size_MHz": 0.28, "highest_NQR_line_MHz": 0.28}, "N2": {"Vzz_1e21_V_per_m2": -0.59, "asymmetry": 0.18, "isotope": "14N", "quadrupole_coupling_size_MHz": 0.29, "highest_NQR_line_MHz": 0.231}}}, "structure": {"cell": {"a": 5.676, "b": 3.268, "c": 5.744, "beta": 109.19}, "sites": [["Y", "1a", 0, 0, 0], ["Y", "1e", 0.5, 0.5, 0], ["Hf", "1f", 0, 0.5, 0.5], ["Nb", "1g", 0.5, 0, 0.5], ["N", "2m", 0.2405, 0, 0.7263], ["N", "2n", 0.2562, 0.5, 0.2728]], "relaxed_in": "r²SCAN", "starting_structure": "a calculated one from the Alexandria database"}, "ground_state": {"method": "r²SCAN", "program": "dft", "energy_above_hull_meV_per_atom": 56, "magnetic_order": "none"}, "notes_on_the_results": {"notes": ["At Nb, a coarser mesh of k-points changes the gradient by 5%.", "By Löwdin's projections, Nb's d orbitals hold 3.75 electrons, and dxy + dx²−y² − (dxz + dyz)/2 − dz² is −0.19, with z along the axis of Vzz. These counts move charge from anions to cations, so they compare only between sites with like neighbours, and to about 0.03 electron. A positive imbalance makes Vzz more positive, but uneven p orbitals, which aren't counted, often outweigh it.", "At Y1, Y2, Hf, N1 and N2, a coarser mesh of k-points may change the gradient by up to a quarter, or by 0.04 × 10²¹ V/m² where it is small.", "Where the asymmetry is near 1, Vzz's sign and axis say little."]}, "run_times": {"this_property": ["r²SCAN single point with electric field gradients, 2 runs (8 atoms): 23 s (1,760 k-points) and 40 s (4,000 k-points) on 16 vCPUs (Intel Xeon).", "r²SCAN single point (8 atoms, 864 k-points): 21 s on 16 vCPUs (Intel Xeon).", "Together these used 22 vCPU-minutes."]}}